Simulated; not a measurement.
{"formula": "CsCuUTe3", "space_group": "Cmcm", "property": "magnetic ground state among collinear orders", "method": {"name": "r²SCAN+rVV10", "program": "dft", "known_error": "On compounds of Ce, Yb and the actinides in our tests, it told rightly whether a magnet has a net moment or is an antiferromagnet in 29 of 41, and gave moments to 30 of 43 that have no magnetic order."}, "notes": ["The moments are spins alone, and a site's is that within a sphere whose radius is about 0.4 of its atom's shortest bond.", "A label such as Te1 counts that element's sites, in the structure's order.", "The values with spin–orbit coupling rest on a further run, with no atom moved and the spins started along c. All the others leave it out.", "A partly filled 5f shell has several states in r²SCAN, and a calculation can end in one that is up to 0.1 eV per atom above the lowest, with another gap and another ranking of the magnetic orders.", "The moments on uranium are the spins alone, without the orbital moment, which opposes the spin and is usually as large or larger. The real moments on uranium, and their order, may be quite different, or they may vanish.", "With moments on an open 5f shell, the gap in r²SCAN+rVV10 was typically one to two thirds of HSE06's in our tests, both without spin–orbit coupling, which may narrow them."], "caution": "Some of these results are doubtful; see the notes after them.", "structure": {"cell": {"a": 4.34, "b": 16.757, "c": 11.455}, "sites": [["Cs", "4c", 0, 0.2583, 0.25], ["Cu", "4c", 0, 0.535, 0.25], ["U", "4a", 0, 0, 0], ["Te", "4c", 0, 0.9429, 0.25], ["Te", "8f", 0, 0.3769, 0.562]], "relaxed_in": "r²SCAN+rVV10", "starting_structure": "a calculated one from the Materials Project"}, "values": {"magnetic_order": "antiferromagnetic", "kind_of_order_is_decided_in_this_method": true, "net_moment_μB_per_formula_unit": 0.0, "site_moments_μB": {"U": [2.17, -2.17], "Te1": [0.05, -0.05]}, "with_spin_orbit": {"sizes_of_spin_moments_μB": {"U": 2.03}}, "without_it_on_the_same_k_points": {"sizes_of_spin_moments_μB": {"U": 2.17}}, "list_of_orders": [{"order": "the ground state's order (spins opposed in all of the U–U pairs at 4.34 Å, none at 5.73 Å and half at 8.65 Å)", "energy_meV_per_magnetic_atom": -6.5}, {"order": "spins opposed in all of the U–U pairs at 4.34 Å, half at 5.73 Å and half at 8.65 Å", "energy_meV_per_magnetic_atom": -3.1}, {"order": "spins opposed in none of the U–U pairs at 4.34 Å, none at 5.73 Å and all at 8.65 Å", "energy_meV_per_magnetic_atom": -0.3}, {"order": "parallel spins", "energy_meV_per_magnetic_atom": 0}, {"order": "spins opposed in all of the U–U pairs at 4.34 Å, all at 5.73 Å and half at 8.65 Å", "energy_meV_per_magnetic_atom": 0.3}]}, "ground_state": {"method": "r²SCAN+rVV10", "program": "dft", "energy_above_hull_meV_per_atom": 0}, "notes_on_the_results": {"notes": ["By their coarse meshes of k-points, the list's energies can be several meV off.", "Spins are opposed in all of the U–U pairs at 4.34 Å and in none at 5.73 Å. The spins form alternating (110) layers, 4.2 Å apart. The pairs that Te bridges at over 140° are U–Te–U at 5.73 Å (143°), all parallel.", "This is the lowest state found from ten collinear starts. The list's distances and energies, per U, are from rougher runs with fewer k-points, on the structure relaxed from parallel spins. With the full k-points, and relaxed only where that promised a gain, this state lies 6.4 meV per U below parallel spins. Relaxing this order promised next to no gain, so its structure is the one to which the parallel start relaxed. The list leaves out further states, from +78 up.", "The ground state's band edges weren't searched for again with spin–orbit coupling, so its gap with that may be too wide."]}}